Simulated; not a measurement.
{"formula": "Ba2Cu2CmNbO8", "space_group": "P4/mmm", "property": "relaxed structure and formation energy", "method": {"name": "r²SCAN", "program": "dft", "known_error": "On compounds of Pa to Cm in our tests, with or without rVV10, it missed over 50 measured formation enthalpies by 0.07 to 0.08 eV per atom and 147 volumes by 2.2% on average."}, "notes": ["DFT took every step of the relaxation. No distortion of lower symmetry was looked for, except any that an order of spins or orbitals brings, so the crystal may be unstable against one.", "The values with spin–orbit coupling rest on a further run, with no atom moved and the spins started along c. All the others leave it out. With Pa to Cm we haven't tested the coupling's effect on the formation energy against measurement, and it can differ much between functionals and between programs.", "The hull is built from a list of measured and predicted phases of these elements, in the same method. Most of those were relaxed by a learned potential and then loosely by DFT, which in a few left the potential's cell as it was.", "In our tests the cohesive energies of 22 transition metals missed by 0.4 eV per atom on average, and a compound carries its elements' errors in proportion.", "In our tests the cohesive energies of Th to Cm missed by up to 1 eV per atom.", "The density takes Cm's mass number as 247.", "A label such as O1 counts that element's sites, in the structure's order.", "Our list of phases has no other structure of this formula, so none was compared.", "Nearly all the compounds of Cm from which the hull is built are copies of like elements' compounds, so a missing competing phase is likelier than usual.", "r²SCAN binds monovalent Cu in oxides too weakly against divalent Cu and the metal, by about 0.1 eV for each Cu atom in our test against measurement. So it makes Cu₂O unstable against CuO and Cu, though the real one is stable.", "Curium has no stable isotope, so this crystal is radioactive.", "Its gap is called direct or indirect in the zone of the magnetic cell, which is twice as large as the crystal's primitive cell and folds its bands.", "Its band edges weren't searched for again with spin–orbit coupling, so its gap with that may be too wide. Its two gaps alone don't show whether spin–orbit coupling has inverted the bands.", "With spin–orbit coupling a gap in r²SCAN is usually too narrow, unless the bands are inverted, so it needn't be nearer the real one than the gap without.", "r²SCAN can choose the wrong magnetic order, or give one to a crystal that really has none."], "caution": "Some of these results are doubtful; see the notes after them.", "structure": {"cell": {"a": 3.955, "c": 11.98}, "sites": [["Ba", "2g", 0, 0, 0.3044], ["Cu", "2h", 0.5, 0.5, 0.1383], ["Cm", "1a", 0, 0, 0], ["Nb", "1d", 0.5, 0.5, 0.5], ["O", "2e", 0, 0.5, 0.5], ["O", "2h", 0.5, 0.5, 0.3361], ["O", "4i", 0, 0.5, 0.1251]], "relaxed_in": "r²SCAN", "before_relaxation": {"source": "a guess, made by putting other elements into another crystal's structure, with its cell estimated from like compounds, by learned potentials and a fit to DFT's volumes", "space_group": "P4/mmm", "cell": {"a": 3.949, "c": 12.072}, "sites": [["Ba", "2g", 0, 0, 0.3041], ["Cu", "2h", 0.5, 0.5, 0.1391], ["Cm", "1a", 0, 0, 0], ["Nb", "1d", 0.5, 0.5, 0.5], ["O", "2e", 0, 0.5, 0.5], ["O", "2h", 0.5, 0.5, 0.3361], ["O", "4i", 0, 0.5, 0.1246]]}}, "values": {"formation_energy_eV_per_atom": -2.559, "energy_above_hull_meV_per_atom": 0, "cohesive_energy_eV_per_atom": 5.76, "band_gap_eV": 0.3, "gap_is_direct": false, "least_direct_gap_eV": 0.55, "density_g_per_cm3": 7.71, "volume_Å3_per_atom": 13.39, "magnetic_order": "antiferromagnetic", "kind_of_order_is_decided_in_this_method": true, "net_moment_μB_per_formula_unit": 0.0, "formation_energy_with_spin_orbit_eV_per_atom": -2.553, "band_gap_with_spin_orbit_eV": 0.07, "dimensions_of_bonding": 3, "is_polar": false, "nearest_neighbours_Å": {"Nb–O": 1.96, "Cu–O": 1.98, "Cm–O": 2.48, "Ba–O": 2.82}, "neighbours": {"Ba": "12 O (4 at 2.82, 4 at 2.92 and 4 at 3.07 Å) [BaO₁₂ cuboctahedron]", "Cu": "5 O (4 at 1.98 and 1 at 2.37 Å) [CuO₅ square pyramid]", "Cm": "8 O at 2.48 Å [CmO₈ cube]", "Nb": "6 O (2 at 1.96 and 4 at 1.98 Å) [NbO₆ octahedron]", "O1": "2 Nb at 1.98 Å (180° apart) and 4 Ba at 3.07 Å", "O2": "1 Nb at 1.96 Å, 1 Cu at 2.37 Å (Nb–O–Cu 180°) and 4 Ba at 2.82 Å", "O3": "2 Cu at 1.98 Å (171° apart), 2 Cm at 2.48 Å and 2 Ba at 2.92 Å"}, "shortest_distances_of_other_pairs_Å": {"Cu–Cm": 3.25, "Cu–Cu": 3.31, "Ba–Cu": 3.43, "Ba–Cm": 3.65, "Ba–Nb": 3.65, "Ba–Ba": 3.96, "Cm–Cm": 3.96, "Nb–Nb": 3.96}, "lowest_mixture_of_other_formulas": [{"formula": "Ba2CmNbO6", "space_group": "C2/m", "share_of_atoms": 0.714, "formation_energy_eV_per_atom": -3.273, "structure_is_by_analogy": true}, {"formula": "CuO", "space_group": "C2/c", "share_of_atoms": 0.286, "formation_energy_eV_per_atom": -0.771, "structure_is_from": "the Materials Project"}], "energy_above_that_mixture_meV_per_atom": -1}, "notes_on_the_results": {"notes": ["Through its 12 O, Ba shares faces with 5 Ba, 4 Cu, 1 Cm and 4 Nb, and corners with 8 Ba and 4 Cm. Through its 5 O, Cu shares faces with 4 Ba, edges with 4 Cm, and corners with 4 Cu (Cu–O–Cu 171°) and 1 Nb. Through its 8 O, Cm shares faces with 2 Ba, edges with 8 Cu and 4 Cm, and corners with 8 Ba. Through its 6 O, Nb shares faces with 8 Ba, and corners with 2 Cu and 4 Nb (Nb–O–Nb 180°).", "The formation energy is relative to bcc Ba, fcc Cu, antiferromagnetic distorted double hcp Cm, bcc Nb and O₂ molecules.", "The relaxed crystal is itself among the listed phases, one built by analogy with a form of Ba₂NdCu₂NbO₈.", "Without a U, the gap in r²SCAN of a compound with moments on an open d shell can be several times too narrow."]}, "run_times": {"relaxation_and_ground_state": ["r²SCAN single point, 6 runs (14 atoms, spin-polarised): from 29 s (50 k-points) to 94 s (144 k-points, light settings) on 4 vCPUs (Intel Xeon), summing to 7.2 min.", "r²SCAN single point, 10 runs (spin-polarised): from 17 s (28 atoms, 72 k-points, light settings) to 73 s (14 atoms, 486 k-points) on 16 vCPUs, summing to 6.5 min.", "r²SCAN relaxation, 2 runs (14 atoms, 196 k-points, spin-polarised): 93 s (6 steps) and 96 s (8 steps) on 16 vCPUs (Intel Xeon).", "r²SCAN single point with band energies, 3 runs (28 atoms, spin-polarised): from 72 s (75 k-points, bands at 8 k-points) to 2.4 min (100 k-points, bands at 59 k-points) on 16 vCPUs, summing to 5.5 min.", "r²SCAN+SOC single point with band energies (28 atoms, 75 k-points, bands at 8 k-points): 7.4 min on 16 vCPUs (Intel Xeon).", "Together these used 6.5 vCPU-hours."]}}